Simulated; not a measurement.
{"formula": "Mg6GeO8", "space_group": "Fm-3m", "property": "quasiparticle band gap", "method": {"name": "G₀W₀ from r²SCAN, without phonons or spin–orbit coupling, but for the values that name the coupling", "program": "dft", "known_error": "In our tests on 11 crystals to which it gave over 7 eV, G₀W₀ from r²SCAN missed the measured band gap by 0.45 eV on average and by up to 0.9, and was too wide in all five oxides and too narrow in three of four fluorides."}, "notes": ["For the gap with spin–orbit coupling, each band edge is moved as the coupling moves it in r²SCAN.", "Excitons absorb light below this gap: by some tens of meV in a covalent semiconductor, by up to several tenths of an eV in an oxide, and by 1 to 4 eV where molecular ions or separate groups, such as NO₂⁻ or VO₄³⁻, hold them.", "The DFT code gives the quasiparticle levels, and our own scripts extrapolate them in plane waves and k-points and interpolate them onto a denser mesh of k-points.", "Coordinates of k are in the reciprocal axes of the conventional cell."], "caution": "Some of these results are doubtful; see the notes after them.", "structure": {"cell": {"a": 8.386}, "sites": [["Mg", "24d", 0, 0.25, 0.25], ["Ge", "4a", 0, 0, 0], ["O", "8c", 0.25, 0.25, 0.25], ["O", "24e", 0.2274, 0, 0]], "relaxed_in": "r²SCAN", "starting_structure": "a calculated one from the Alexandria database"}, "values": {"band_gap_eV": 7.56, "gap_type": "direct, or nearly so", "valence_top_at": "Γ", "conduction_bottom_at": "Γ", "least_direct_gap_eV": 7.56, "numerical_error_eV": 0.08, "quasiparticle_weight_at_valence_top": 0.81, "quasiparticle_weight_at_conduction_bottom": 0.86, "gap_between_the_same_states_in_r²SCAN_eV": 5.16, "gap_between_the_same_states_with_bare_exchange_eV": 14.6, "band_gap_with_spin_orbit_eV": 7.54, "least_direct_gap_with_spin_orbit_eV": 7.54}, "ground_state": {"method": "r²SCAN", "program": "dft", "energy_above_hull_meV_per_atom": 11, "band_gap_eV": 5.15, "magnetic_order": "none"}, "notes_on_the_results": {"notes": ["Other k-points, in another valley or along a flat band, lie so near an edge in energy that whether the gap is direct is too close to tell. Taken at face value, the valence band is about as high at a point near k = (0.24, 0.24, 0.05) as at Γ.", "On 64 k-points, with the screening and the empty bands cut off at 100 eV, G₀W₀'s gap is an unconverged 7.08 eV. Extrapolating the mesh, from 16 and 64 points, changes that by −0.01 eV. Extrapolating the basis, by runs with harder PAW files and cutoffs of up to 260 eV on a coarser mesh, and by a remainder that is fitted to higher cutoffs in small cells, changes it by +0.49 eV. The numerical error is about ±0.08 eV, mostly from the basis.", "Leaving out phonons usually makes so wide a gap wider than the real one, but G₀W₀ itself can fall short here, and the two errors then partly cancel: against measured gaps with the phonons' narrowing removed, G₀W₀ from r²SCAN was 0.3 eV too narrow in MgO and 0.9 in LiF.", "Spin–orbit coupling changes r²SCAN's gap by under 0.02 eV."]}, "run_times": {"this_property": ["G₀W₀@r²SCAN quasiparticle energies with their ground state, 6 runs (15 atoms): from 8 s (4 k-points, 396 bands, 100 eV screening cutoff) to 50 s (4 k-points, 1,465 bands, 260 eV screening cutoff) on 4 vCPUs (AMD EPYC), summing to 2.1 min.", "r²SCAN single point with band energies (15 atoms, 4×4×4 k-mesh, bands at 4 k-points): 3 s on 4 vCPUs (AMD EPYC).", "r²SCAN+SOC single point with band energies (15 atoms, 4×4×4 k-mesh, with a search for the band edges over many further k-points): 7 s on 16 vCPUs (AMD EPYC).", "Together these used 10 vCPU-minutes."]}}